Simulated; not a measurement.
{"material": "amorphous Sb₃₆Ge₂₁Se₄₃", "family": "selector and phase-change alloys", "design": {"base": "Se", "second": "Ge", "second_percent": 21, "third": "Sb", "third_percent": 36, "fourth": null, "fourth_percent": 0}, "nominal_atomic_percent": {"Ge": 21.0, "Sb": 36.0, "Se": 43.0}, "method": "One cell of this glass, which learned potentials quenched from the melt and DFT then relaxed. One cell's values scatter about the glass's. The melts were cooled under a load, which was chosen to bring six trial glasses near their measured densities. So fast a quench leaves more disorder than a real glass has, and the composition may really crystallise or unmix. The cells were relaxed in r²SCAN+rVV10 at one k-point, without spin, first by VASP and then more tightly by our DFT code, which moved this cell's atoms by up to 2.28 Å. The density, the neighbours, the spectrum and HSE06's levels are our DFT code's, of the cells as it left them. The moduli, the formation energy and any dielectric constant are VASP's, of the cells as VASP had left them. A cell counts as relaxed if no force is over 0.15 eV/Å. A learned potential proposes how the ions follow a strain or a field, and directions in which it slides are pinned. That can leave one cell's modulus a fifth too high. The moduli are Voigt's averages, an upper bound. Neighbours are counted within 0.4 Å of the sum of their covalent radii but not across four-membered rings, and their means are over the atoms. The mean bond length averages each kind of bond's median. The formation energy is from the elements' crystals and molecules, whose runs had their own cutoff and k-meshes, with no correction. The electrons' responses are plain r²SCAN's. The spectrum is our DFT code's, of independent electrons on a 2×2×2 mesh, with the empty bands raised by HSE06's shift. Tauc's line is fitted where α is 100,000 to 400,000 per cm. The index is at 1550 nm, from that spectrum alone. The index leaves out the defects' absorption, below the Tauc gap or under 0.25 eV in r²SCAN. From that cut up to the foot of the range of Tauc's fit, or to 0.2 eV above the cut if that is higher, ε₂ is capped by a curve of Tauc's form, (1 − cut/E)², which is scaled to meet the spectrum there, so that ε₂ falls to zero with no step. That shape is a choice. The cut, and the share of ε₂ that the cap keeps, are the whole glass's. A nearly gapless cell's index can be a fifth from the others'. In plain r²SCAN this cell's gap is 0.75 eV at Γ, but 0.59 eV on the spectrum's mesh, so a gap at Γ overstates its band gap.", "check_against_measurements": {"summary": "Against measurements on chalcogenide films and glasses, this method's mean error, and its root-mean-square error in a change, were: density 3% low and 4% (32 cases, and 1 with no value); Young's modulus 14% low and 20% (32 cases); index 7% high and 11% (18 cases); dielectric constant κ 4% high and 24% (8 cases, and 2 with no value); Tauc gap 22% low and 29% (27 cases). Over amorphous materials of all sorts, they were 1% high and 2% for 50 bond lengths, and 1% high and 13% for 53 coordination numbers. Between like materials the Tauc gap did no better than predicting no change. There were too few cases to judge dielectric constant κ. No formation energy or thermal conductivity was compared. The check didn't have the cap on the spectrum, or our DFT code's relaxation, spectra and levels, so the errors with those are untested.", "properties": {"density": {"bar": "met", "least_change_taken_as_resolved": "10%"}, "Young's modulus": {"bar": "missed, with an error in a change of 20%, against a bar of 13% and 44% for predicting no change", "least_change_taken_as_resolved": "22%"}, "refractive index": {"bar": "missed, with an error in a change of 11%, against a bar of 3.5% and 22% for predicting no change", "least_change_taken_as_resolved": "13%"}, "mean bond length": {"bar": "missed, with an error in a change of 2.7% among films, against a bar of 2% and 22% for predicting no change", "least_change_taken_as_resolved": "4%"}, "mean coordination number": {"bar": "missed, with an error in a change of 13% (15% among films), against a bar of 10% and 69% for predicting no change", "least_change_taken_as_resolved": "17%"}}, "failed": {"Tauc gap, between like materials": "an error in a change of 29%, against a bar of 9% and 24% for predicting no change"}}, "atoms_in_the_cell": {"Ge": 21, "Sb": 36, "Se": 43}, "density_g_per_cm3": 5.159, "youngs_modulus_gpa": null, "mean_coordination": 2.84, "mean_bond_length_angstrom": 2.602, "formation_energy_ev_per_atom": -0.084, "refractive_index": 3.765, "tauc_gap_ev": 0.832, "bulk_modulus_gpa": null, "shear_modulus_gpa": null, "hse06_gap_between_levels_at_gamma_ev": 1.013, "failures": ["It gave no response to a field. The electrons didn't reach self-consistency."], "structure_from_the_learned_potential": {"cubic_cell_side_angstrom": 14.386, "positions_angstrom": {"Ge": [[2.206, 3.329, 13.792], [2.138, 12.539, 6.314], [13.486, 13.386, 5.371], [13.441, 12.684, 12.521], [3.277, 8.606, 0.866], [8.897, 3.384, 12.231], [9.185, 3.359, 0.311], [11.033, 7.328, 3.237], [3.666, 9.823, 7.09], [8.386, 1.559, 7.601], [10.369, 12.955, 7.264], [3.572, 6.924, 12.005], [12.353, 2.662, 3.464], [7.734, 12.756, 2.114], [1.249, 0.774, 11.325], [4.353, 0.828, 1.49], [3.929, 13.436, 3.086], [11.396, 5.611, 5.047], [12.005, 10.419, 5.212], [13.656, 2.921, 7.252], [2.301, 2.076, 1.481]], "Sb": [[13.151, 9.298, 12.321], [12.242, 5.227, 12.23], [9.095, 14.067, 9.388], [7.423, 1.219, 5.151], [4.772, 2.694, 12.727], [4.13, 9.555, 11.799], [10.723, 13.61, 0.261], [14.354, 9.773, 2.596], [10.276, 3.385, 7.55], [10.143, 6.754, 10.923], [9.513, 3.781, 4.802], [6.6, 12.595, 9.214], [0.403, 0.18, 1.583], [8.299, 10.286, 8.784], [2.085, 0.652, 8.105], [6.537, 9.237, 13.352], [11.234, 5.121, 0.587], [6.409, 3.933, 0.709], [7.913, 9.127, 3.16], [5.587, 7.238, 8.76], [7.954, 5.195, 8.37], [5.76, 11.64, 3.654], [7.201, 11.879, 12.257], [9.754, 11.299, 11.116], [6.17, 13.203, 6.075], [2.195, 4.212, 3.094], [7.896, 14.02, 14.081], [4.83, 5.432, 2.904], [9.442, 13.996, 3.815], [6.28, 2.856, 8.62], [7.166, 1.717, 11.119], [1.955, 4.558, 9.747], [7.547, 5.787, 5.572], [2.458, 8.337, 8.966], [1.115, 5.41, 0.677], [13.992, 6.668, 7.194]], "Se": [[5.419, 4.384, 5.177], [10.188, 1.479, 1.522], [5.367, 9.656, 1.329], [13.511, 4.45, 4.973], [12.214, 12.073, 3.558], [3.509, 11.868, 8.326], [7.16, 8.59, 10.405], [14.188, 8.728, 8.715], [1.852, 12.532, 2.351], [11.905, 0.097, 12.488], [8.231, 5.717, 12.349], [6.377, 1.817, 2.178], [14.213, 0.406, 9.437], [3.41, 1.13, 10.378], [8.81, 12.049, 5.616], [3.807, 6.432, 0.002], [12.863, 11.086, 14.205], [2.631, 6.101, 7.679], [10.09, 8.984, 4.798], [11.361, 6.851, 7.074], [13.414, 11.238, 10.621], [1.829, 2.951, 7.022], [10.96, 3.285, 11.049], [1.298, 6.473, 11.508], [13.681, 4.761, 9.033], [10.466, 8.956, 12.434], [13.989, 9.134, 5.085], [2.961, 10.59, 4.988], [13.275, 3.552, 1.228], [11.951, 11.133, 7.459], [8.913, 10.731, 1.442], [2.218, 9.901, 13.598], [14.262, 1.051, 4.04], [4.803, 5.207, 10.97], [4.566, 0.127, 13.643], [1.318, 13.365, 12.884], [5.881, 8.983, 6.722], [3.663, 0.004, 5.28], [12.546, 8.175, 1.569], [11.62, 0.354, 6.309], [8.96, 6.977, 2.063], [2.029, 8.068, 2.771], [0.431, 2.748, 12.283]]}}, "structure_relaxed_by_dft": {"cubic_cell_side_angstrom": 14.414, "positions_angstrom": {"Ge": [[2.179, 3.385, 13.825], [2.2, 12.595, 6.156], [13.472, 13.351, 5.438], [13.619, 12.62, 12.641], [3.259, 8.645, 0.755], [8.964, 3.336, 12.456], [9.21, 3.225, 0.561], [11.11, 7.335, 3.232], [3.996, 9.958, 6.818], [8.398, 1.438, 7.626], [10.38, 12.791, 7.49], [3.474, 7.128, 11.83], [12.507, 2.707, 3.509], [7.862, 12.793, 2.159], [1.219, 0.798, 11.355], [4.375, 0.914, 1.518], [3.994, 13.469, 3.041], [11.443, 5.602, 5.006], [12.107, 10.348, 5.158], [13.591, 3.031, 7.106], [2.261, 2.095, 1.488]], "Sb": [[13.251, 9.135, 12.3], [12.235, 5.248, 12.274], [9.116, 14.34, 9.773], [7.531, 1.131, 5.123], [4.675, 2.951, 12.858], [3.999, 9.747, 11.735], [10.855, 13.553, 0.252], [14.376, 9.735, 2.595], [10.267, 3.343, 7.521], [10.042, 6.752, 11.145], [9.556, 3.741, 4.718], [6.788, 12.626, 9.645], [0.4, 0.179, 1.615], [8.408, 10.315, 8.916], [1.865, 0.529, 8.105], [6.418, 9.264, 13.281], [11.257, 4.994, 0.554], [6.199, 4.122, 0.8], [8.013, 9.169, 3.073], [5.513, 7.365, 8.531], [8.069, 5.126, 8.281], [5.844, 11.68, 3.644], [7.448, 11.865, 12.429], [9.956, 11.121, 11.277], [6.263, 13.166, 6.073], [2.077, 4.194, 3.13], [8.015, 14.107, 14.189], [4.631, 5.472, 2.906], [9.622, 13.971, 3.888], [6.322, 2.867, 8.582], [7.198, 1.786, 11.114], [2.015, 4.67, 9.492], [7.549, 5.718, 5.472], [2.766, 8.422, 8.582], [0.977, 5.386, 0.751], [13.561, 7.071, 7.987]], "Se": [[5.45, 4.267, 5.065], [10.612, 1.383, 1.561], [5.334, 9.723, 1.232], [13.643, 4.679, 5.052], [12.273, 12.003, 3.507], [3.629, 11.928, 8.122], [7.083, 8.557, 10.332], [12.257, 8.332, 9.789], [1.889, 12.573, 2.346], [12.056, 0.002, 12.517], [8.223, 5.635, 12.769], [6.443, 1.898, 2.117], [14.099, 0.382, 9.572], [3.309, 1.01, 10.253], [8.862, 12.024, 5.598], [3.802, 6.529, 14.182], [12.995, 11.072, 14.296], [2.566, 6.135, 7.373], [10.113, 8.991, 4.789], [11.151, 6.795, 7.058], [13.65, 11.17, 10.757], [1.751, 2.873, 7.03], [10.935, 3.352, 11.07], [1.241, 6.63, 11.225], [13.694, 4.676, 9.088], [10.469, 8.922, 12.709], [13.905, 8.806, 4.993], [2.997, 10.62, 4.802], [13.39, 3.484, 1.202], [12.156, 11.031, 7.367], [8.989, 10.76, 1.337], [2.18, 10.026, 13.584], [14.316, 1.018, 4.104], [4.852, 5.627, 10.679], [4.6, 0.429, 13.612], [1.398, 13.498, 13.016], [6.252, 9.334, 6.566], [3.758, 0.067, 5.216], [12.61, 8.103, 1.526], [11.639, 0.246, 6.533], [9.047, 6.959, 2.051], [2.074, 8.028, 2.669], [0.469, 2.836, 12.223]]}}, "structure_as_vasp_had_left_it": {"cubic_cell_side_angstrom": 14.428, "positions_angstrom": {"Ge": [[2.206, 3.383, 13.816], [2.136, 12.673, 6.267], [13.516, 13.296, 5.32], [13.49, 12.72, 12.552], [3.278, 8.667, 0.837], [9.037, 3.353, 12.388], [9.181, 3.276, 0.477], [11.122, 7.272, 3.211], [3.821, 9.988, 7.054], [8.435, 1.46, 7.598], [10.382, 12.892, 7.395], [3.521, 7.022, 11.979], [12.429, 2.579, 3.526], [7.749, 12.74, 2.167], [1.188, 0.802, 11.368], [4.392, 0.915, 1.565], [3.977, 13.491, 3.112], [11.433, 5.562, 5.042], [12.034, 10.378, 5.154], [13.534, 2.951, 7.317], [2.279, 2.112, 1.486]], "Sb": [[13.203, 9.308, 12.333], [12.325, 5.288, 12.338], [9.141, 14.271, 9.679], [7.448, 1.121, 5.136], [4.714, 2.872, 12.831], [4.029, 9.65, 11.795], [10.763, 13.569, 0.229], [14.357, 9.769, 2.525], [10.283, 3.377, 7.528], [10.151, 6.747, 11.058], [9.483, 3.781, 4.76], [6.701, 12.675, 9.493], [0.411, 0.172, 1.585], [8.338, 10.338, 8.868], [1.899, 0.58, 8.13], [6.51, 9.279, 13.294], [11.289, 4.991, 0.599], [6.194, 4.148, 0.778], [8.016, 9.151, 3.113], [5.54, 7.338, 8.651], [8.041, 5.14, 8.379], [5.742, 11.602, 3.707], [7.312, 11.927, 12.366], [9.86, 11.32, 11.188], [6.269, 13.133, 6.116], [2.082, 4.198, 3.164], [7.907, 14.099, 14.21], [4.654, 5.476, 2.965], [9.528, 13.979, 3.836], [6.336, 2.822, 8.628], [7.251, 1.75, 11.149], [1.946, 4.608, 9.684], [7.501, 5.769, 5.591], [2.656, 8.437, 8.915], [1.026, 5.39, 0.755], [14.019, 6.753, 7.255]], "Se": [[5.404, 4.308, 5.171], [10.442, 1.375, 1.521], [5.396, 9.684, 1.26], [13.554, 4.433, 5.044], [12.152, 11.994, 3.452], [3.537, 12.03, 8.274], [7.221, 8.54, 10.396], [14.224, 8.79, 8.709], [1.894, 12.583, 2.354], [11.968, 0.112, 12.541], [8.32, 5.706, 12.583], [6.469, 1.932, 2.118], [14.097, 0.414, 9.562], [3.301, 1.058, 10.335], [8.831, 12.025, 5.583], [3.766, 6.493, 14.364], [12.878, 11.127, 14.218], [2.631, 6.175, 7.625], [10.124, 8.914, 4.815], [11.353, 6.795, 7.082], [13.529, 11.255, 10.662], [1.719, 2.914, 7.093], [11.05, 3.404, 11.066], [1.273, 6.534, 11.453], [13.716, 4.822, 9.104], [10.486, 9.001, 12.511], [13.963, 9.004, 4.976], [2.904, 10.648, 4.981], [13.377, 3.457, 1.267], [12.01, 11.044, 7.392], [8.95, 10.743, 1.348], [2.216, 10.029, 13.645], [14.347, 0.976, 4.08], [4.899, 5.524, 10.846], [4.593, 0.342, 13.686], [1.303, 13.442, 12.96], [6.062, 9.312, 6.694], [3.721, 0.078, 5.282], [12.628, 8.067, 1.5], [11.73, 0.237, 6.407], [9.022, 6.931, 2.077], [2.061, 8.099, 2.749], [0.405, 2.8, 12.31]]}}, "notes_on_the_results": {"why_null": "Values of youngs_modulus_gpa, bulk_modulus_gpa and shear_modulus_gpa that aren't known to be sound are left out."}, "run_times": ["melt and quench on a learned NEP in LAMMPS, and an anneal on PET-MAD-S 1.6, 6 runs (100 atoms): 1,060 to 1,132 s each on 4 vCPUs (AMD EPYC).", "r²SCAN+rVV10 relaxation in our DFT code, 6 runs (100 atoms): 64 to 294 s each on 8 vCPUs (AMD EPYC).", "r²SCAN optical spectrum and HSE06 levels in our DFT code, 6 runs (100 atoms): 118 to 151 s each on 16 vCPUs (AMD EPYC)."]}